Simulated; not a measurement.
{"formula": "C6H6AgClN4O4", "space_group": "P-1", "property": "Bader charges", "method": {"name": "r²SCAN+rVV10, with Bader's analysis of the density", "program": "our DFT code", "known_error": "In our tests on over 100 crystals, our DFT code's and VASP's mean charges of an element differed by 0.01 e in the median, and by about 0.3 e at most, in perchlorates, where our DFT code's match a calculation with all the electrons."}, "notes": ["Sites are numbered by element in the order of the structure's list, and are given only where an element's atoms differ by 0.05 e or more.", "A Bader charge is not an oxidation state: in a salt it's usually smaller, and in an alloy it also counts how the atoms share the space.", "Our own script averages the atoms' charges, and gives any maximum of the density on a bond between two like atoms of a non-metal or metalloid to those atoms.", "The remaining notes are on the crystal's structure and ground state.", "r²SCAN+rVV10 puts Cu's and Ag's filled d levels too high, so such a compound's gap is typically 0.6 to 1.1 eV too narrow, and can close."], "structure": {"cell": {"a": 6.6, "b": 7.621, "c": 9.976, "alpha": 82.27, "beta": 74.84, "gamma": 78.73}, "sites": [["Ag", "2i", 0.2459, 0.045, 0.252], ["C", "2i", 0.2373, 0.1036, 0.5588], ["C", "2i", 0.2399, 0.9888, 0.948], ["C", "2i", 0.26, 0.8299, 0.6662], ["C", "2i", 0.2491, 1.0081, 0.688], ["C", "2i", 0.2602, 0.0774, 0.8133], ["C", "2i", 0.2971, 0.2468, 0.8269], ["O", "2i", 0.0801, 0.4186, 0.3008], ["O", "2i", 0.1873, 0.7018, 0.2226], ["O", "2i", 0.344, 0.5069, 0.3875], ["O", "2i", 0.424, 0.4347, 0.1541], ["N", "2i", 0.2426, 0.9917, 0.4657], ["N", "2i", 0.2564, 0.8262, 0.5329], ["N", "2i", 0.261, 0.0963, 0.0365], ["N", "2i", 0.2952, 0.2527, 0.9611], ["H", "2i", 0.2107, 0.8542, 0.9852], ["H", "2i", 0.2257, 0.2461, 0.529], ["H", "2i", 0.2659, 0.7166, 0.4818], ["H", "2i", 0.2755, 0.7084, 0.7343], ["H", "2i", 0.3338, 0.3492, 1.0066], ["H", "2i", 0.3244, 0.3601, 0.7513], ["Cl", "2i", 0.2565, 0.5162, 0.2663]], "relaxed_in": "r²SCAN+rVV10", "starting_structure": "a measured one from the Crystallography Open Database"}, "values": {"mean_charges_e": {"Ag": 0.63, "C": 0.33, "O": -1.05, "N": -0.81, "H": 0.26, "Cl": 3.28}, "charges_of_unlike_sites_e": {"C1": 0.5, "C2": 0.5, "C3": 0.45, "C4": 0.03, "C5": 0.03, "C6": 0.45, "N1": -0.76, "N2": -0.86, "N3": -0.76, "N4": -0.86, "H1": 0.12, "H2": 0.13, "H3": 0.53, "H4": 0.14, "H5": 0.52, "H6": 0.13}, "mean_basin_volumes_Å3": {"Ag": 21.4, "C": 9.4, "O": 16.8, "N": 12.1, "H": 5.0, "Cl": 5.5}}, "ground_state": {"method": "r²SCAN+rVV10", "program": "our DFT code", "energy_above_hull_meV_per_atom": 611, "magnetic_order": "none"}, "notes_on_the_results": {"notes": ["The basins leave out 3% of the cell, where the density is under 0.001 electrons per bohr³.", "The remaining notes are on the crystal's structure and ground state.", "Its volume ends 7% smaller than in the measured structure from which it began. The calculation leaves out thermal and zero-point expansion."]}, "run_times": {"this_property": ["Our DFT code, r²SCAN+rVV10 single point with Bader charges (44 atoms, 90 k-points): 41 s on 16 vCPUs (AMD EPYC)."]}}